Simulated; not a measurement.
{"material": "PbI₂ on PtO₂", "family": "stacked monolayers of unlike semiconductors", "design": {"first": "PtO2", "second": "PbI2"}, "what": "The band offsets of one monolayer on another. The barrier for an electron is the second sheet's conduction edge less the first's, and for a hole the first's valence edge less the second's. Where a sheet's two faces are of different elements, the one named last faces the other sheet. A polar sheet's free structure may be given either way up. No sheet's stability was tested. Structures are Cartesian, in Å.", "method": "The programs are VASP 6.6.1 (our patched build r9) and our DFT code, both without spin polarisation. Each free sheet is relaxed in r²SCAN+rVV10 in VASP, within its structure type, after a rough relaxation in PBEsol. Its band edges against the vacuum are from HSE06 in VASP, plus a shift by spin–orbit coupling. Its r²SCAN edges, which are given for comparison, are also VASP's, without the coupling. The free sheet of PtO₂ has VASP's harder PAW datasets O_h and Pt_sv_GW, in our patched build r10, with cutoffs of 1,100 eV for its relaxation and 800 eV for its bands. For PtO₂, the spin–orbit shift is from r²SCAN in VASP. For PbI₂, the spin–orbit shift is the difference between HSE06's bands with and without the coupling, in our DFT code. That sheet's bands are then interpolated onto a finer k-mesh, with the help of r²SCAN's bands with the coupling, also from our DFT code. A slightly strained common cell gives the spacing, the binding and the dipole that joining makes, which is added to the offsets. The cell is fitted to PtO₂ as relaxed with VASP's standard PAW datasets O and Pt, which VASP also uses for the stack. The stack is relaxed in r²SCAN+rVV10 in VASP, with no dipole correction, and then in our DFT code, with a dipole correction, to forces of 0.03 eV/Å. Its binding and dipole are from single points in r²SCAN+rVV10 in our DFT code, with a dipole correction and without spin–orbit coupling. The common cell stands for a twisted or incommensurate stack, on which the spacing and binding depend. The sheets' mixing of states and screening of each other are left out, as are excitons, and an alloy is one ordered cell. The check against measurements used only VASP, with spin–orbit shifts from r²SCAN, so the steps in our DFT code and the harder datasets are untested against measurement.", "check_against_measurements": {"summary": "No barrier for electrons was scored against a measurement in this family. Five between dichalcogenides of Mo, W or Pt were missed by 0.07 eV on average (Baranowski 2017, Li 2021, Catanzaro 2023, Zhao 2024, Zhang 2025). The one that was found for another sheet, from MoS₂ into BN, is converted from two measurements for holes that disagree (Xing 2020, Huberich 2026), and the calculation is 1.3 eV under their mean. The barrier for holes failed its check, mostly through doubtful measurements that it missed by up to 2.8 eV, as from WSe₂ into SnS₂ (Zribi 2019). It was 0.4 to 0.5 eV too small into BN from three dichalcogenides (Ulstrup 2019, Sushko 2020, Magorrian 2022), and 0.4 too large from MoSe₂ into PbI₂ (Xiao 2020). From WS₂ into GaS it is 0.97 eV, against 0.58 for stoichiometric GaS and 0.92 for a sulphur-poor film (Lu 2021). The least change below is a guess from those misses. No binding energy was checked.", "properties": {"barrier for electrons": {"bar": "unchecked", "least_change_taken_as_resolved": "0.6 eV"}}, "failed": {"barrier for holes": "an error in a change of 1.12 eV, against a bar of 0.35 and 1.07 for predicting no change, mostly through three doubtful measurements among nine"}}, "caution": "Some of these results are doubtful; see the notes after them.", "first": {"name": "PtO2", "formula": "PtO2", "structure_type": "octahedra, like CdI₂", "edges_against_the_facing_vacuum_eV": {"r2SCAN": {"valence": -7.298, "conduction": -5.162}, "HSE06": {"valence": -8.283, "conduction": -4.818}, "HSE06_with_spin_orbit_shift": {"valence": -8.257, "conduction": -4.794}}, "edges_in_this_cell's_zone": ["0.32 Å⁻¹ from Γ", "0.78 Å⁻¹ from Γ"], "gap_eV": 3.463, "least_direct_gap_eV": 3.886, "vacuum_rise_from_far_to_facing_side_eV": -0.0, "before_relaxing": {"symbols": ["O", "Pt", "O"], "cell": [[2.8886, 0.0, 0.0], [-1.4443, 2.501601, 0.0], [0.0, 0.0, 16.279529]], "positions": [[-0.0, 1.667734, 7.0], [0.0, 0.0, 8.139765], [1.4443, 0.833867, 9.279529]]}, "relaxed": {"symbols": ["O", "Pt", "O"], "cell": [[3.106927, 0.0, 0.0], [-1.553464, 2.690678, 0.0], [0.0, 0.0, 15.89357]], "positions": [[-0.0, 1.793785, 7.0], [-0.0, 0.0, 7.946785], [1.553464, 0.896893, 8.89357]]}}, "second": {"name": "PbI2", "formula": "PbI2", "structure_type": "octahedra, like CdI₂", "edges_against_the_facing_vacuum_eV": {"r2SCAN": {"valence": -6.648, "conduction": -3.652}, "HSE06": {"valence": -6.923, "conduction": -3.611}, "HSE06_with_spin_orbit_shift": {"valence": -6.747, "conduction": -4.297}}, "edges_in_this_cell's_zone": ["0.29 Å⁻¹ from Γ", "Γ"], "gap_eV": 2.45, "least_direct_gap_eV": 2.702, "vacuum_rise_from_far_to_facing_side_eV": 0.0, "before_relaxing": {"symbols": ["I", "Pb", "I"], "cell": [[4.4902, 0.0, 0.0], [-2.2451, 3.888627, 0.0], [0.0, 0.0, 17.543427]], "positions": [[0.0, 2.592418, 7.0], [0.0, 0.0, 8.771713], [2.2451, 1.296209, 10.543427]]}, "relaxed": {"symbols": ["I", "Pb", "I"], "cell": [[4.564774, 0.0, 0.0], [-2.282387, 3.95321, 0.0], [0.0, 0.0, 17.767776]], "positions": [[-0.0, 2.635473, 7.0], [-0.0, 0.0, 8.883888], [2.282387, 1.317737, 10.767776]]}}, "alignment": "type II, with electrons in PtO₂ and holes in PbI₂, 2.08 eV apart", "barriers_from_first_into_second_eV": {"electron": 0.366, "hole": -1.38}, "stack": {"principal_strains": [[-0.0085, -0.0085], [0.0122, 0.0122]], "spacing_A": 3.114, "rigid_binding_meV_per_A2": 12.21, "rise_of_second_sheet_by_the_dipole_eV": -0.131, "before_relaxing": {"symbols": ["O", "Pt", "O", "O", "Pt", "O", "O", "Pt", "O", "O", "Pt", "O", "O", "Pt", "O", "O", "Pt", "O", "O", "Pt", "O", "O", "Pt", "O", "O", "Pt", "O", "I", "Pb", "I", "I", "Pb", "I", "I", "Pb", "I", "I", "Pb", "I"], "cell": [[9.241244, 0.0, 0.0], [-4.620622, 8.003152, 0.0], [0.0, 0.0, 22.850127]], "positions": [[0.0, 1.778478, 7.0], [0.0, 0.0, 7.948176], [1.540207, 0.889239, 8.896351], [-1.540207, 4.446195, 7.0], [-1.540207, 2.667717, 7.948176], [0.0, 3.556957, 8.896351], [-3.080414, 7.113912, 7.0], [-3.080414, 5.335435, 7.948176], [-1.540207, 6.224674, 8.896351], [3.080415, 1.778478, 7.0], [3.080415, 0.0, 7.948176], [4.620622, 0.889239, 8.896351], [1.540207, 4.446195, 7.0], [1.540207, 2.667717, 7.948176], [3.080415, 3.556957, 8.896351], [0.0, 7.113912, 7.0], [0.0, 5.335435, 7.948176], [1.540207, 6.224674, 8.896351], [6.160829, 1.778478, 7.0], [6.160829, 0.0, 7.948176], [7.701037, 0.889239, 8.896351], [4.620622, 4.446195, 7.0], [4.620622, 2.667717, 7.948176], [6.160829, 3.556957, 8.896351], [3.080415, 7.113912, 7.0], [3.080415, 5.335435, 7.948176], [4.620622, 6.224674, 8.896351], [0.31, 2.837717, 15.850127], [-2.000311, 4.171576, 13.966239], [7.240933, 1.503858, 12.082351], [4.930622, 2.837717, 15.850127], [2.620311, 4.171576, 13.966239], [2.620311, 1.503858, 12.082351], [-2.000311, 6.839293, 15.850127], [0.31, 0.17, 13.966239], [4.930622, 5.505434, 12.082351], [2.620311, 6.839293, 15.850127], [4.930622, 0.17, 13.966239], [0.31, 5.505434, 12.082351]]}, "relaxed": {"symbols": ["O", "Pt", "O", "O", "Pt", "O", "O", "Pt", "O", "O", "Pt", "O", "O", "Pt", "O", "O", "Pt", "O", "O", "Pt", "O", "O", "Pt", "O", "O", "Pt", "O", "I", "Pb", "I", "I", "Pb", "I", "I", "Pb", "I", "I", "Pb", "I"], "cell": [[9.241244, 0.0, 0.0], [-4.620622, 8.003152, 0.0], [0.0, 0.0, 22.842964]], "positions": [[-0.156207, 1.691096, 7.048617], [-0.158065, -0.096598, 7.994696], [1.37329, 0.787529, 8.977602], [-1.698787, 4.349212, 7.059984], [-1.698357, 2.571857, 8.016784], [-0.157986, 3.461175, 8.982908], [-3.229521, 7.014393, 7.048494], [-3.237874, 5.238373, 8.016562], [-1.69761, 6.127667, 8.982866], [2.922163, 1.681734, 7.058334], [2.922334, -0.097474, 8.019937], [4.472292, 0.787, 8.975758], [1.374662, 4.342452, 7.046356], [1.381373, 2.571536, 8.019873], [2.922334, 3.471746, 8.975481], [-0.167899, 7.014485, 7.046516], [-0.158751, 5.23842, 8.014905], [1.39185, 6.133518, 8.95165], [6.001006, 1.691996, 7.047555], [6.002747, -0.096516, 7.992281], [7.542072, 0.781254, 8.95447], [4.470501, 4.342894, 7.047281], [4.463341, 2.571562, 8.019567], [6.002636, 3.460378, 8.983356], [2.923218, 7.017947, 7.024053], [2.922412, 5.238763, 7.991938], [4.452215, 6.132842, 8.954136], [0.706227, 3.03225, 15.788173], [-1.645954, 4.387969, 13.993063], [7.597106, 1.777731, 12.097865], [5.24646, 3.032156, 15.788464], [2.97704, 4.378108, 13.905458], [2.975083, 1.720603, 12.040647], [-1.644043, 7.102859, 15.788013], [0.674785, 0.39264, 13.909972], [5.335548, 5.69551, 12.098429], [2.97682, 7.056906, 15.744055], [5.277648, 0.393647, 13.905544], [0.614465, 5.693957, 12.102129]]}}, "notes_on_the_results": {"warnings": ["One barrier is too near zero for this method to settle the type of alignment."]}, "run_times": ["HSE06 bands of a free sheet in our DFT code, on 12×12 k-points (3 atoms): 80 s on 16 vCPUs (Intel Xeon).", "HSE06 bands of a free sheet with spin–orbit coupling in our DFT code, on 12×12 k-points (3 atoms): 552 s on 16 vCPUs (Intel Xeon).", "r²SCAN bands of a free sheet with spin–orbit coupling in our DFT code, on 24×24 k-points (3 atoms): 36 s on 16 vCPUs (Intel Xeon).", "relaxation in r²SCAN+rVV10, in our DFT code (39 atoms): 145 s on 8 vCPUs (AMD EPYC).", "single point in r²SCAN+rVV10, in our DFT code, 3 runs (12 to 39 atoms): 45 to 54 s each on 8 vCPUs (AMD EPYC, Intel Xeon)."]}